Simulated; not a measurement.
{"formula": "KTbS2", "space_group": "R-3m", "property": "point defect", "of": {"defect": "F on S's site"}, "method": {"name": "HSE06 supercell at one k-point, with the atoms held where r²SCAN+rVV10 left them after a search in PBEsol, and corrected for its size", "program": "VASP 6.6.1, with our DFT code for the band gap and the permittivities, and pydefect 0.10.1 for the correction"}, "notes": ["Charges from +1 to −1 were calculated, in a supercell of 48 atoms whose images lie 11.1 Å apart. There, at one mean-value k-point, away from Γ, VASP relaxed ten defect structures with PBEsol, and then, with r²SCAN+rVV10, the best at each charge that the defect held. A relaxation stops, often at its first step in the second functional, once it is predicted to gain under 4 meV more in the first or 8 meV in the second, and that gain is counted. One that runs out of steps may have up to 50 meV left. The size correction (after Kumagai and Oba) uses a static permittivity of 7.0 to 13.4 by axis.", "Only the nearest neighbours are listed, so longer bonds may be left out.", "The remaining notes are on the crystal's structure and ground state.", "Tb is calculated as trivalent, with its 4f electrons held in the core, so their moment and levels are left out. Its PAW file is pslibrary's, regenerated with an added f projector that was set by agreement with VASP.", "The gap in r²SCAN+rVV10 is usually too narrow, but the 4f levels that are left out, above all Pr's and Tb's, can really lie inside a wide gap, and make the real one narrower still."], "caution": "Some of these results are doubtful; see the notes after them.", "values": {"host_band_gap_eV": 3.2, "stable_charges": [1, 0], "transition_levels": [{"charges": "+1/0", "above_valence_band_eV": 3.13, "below_conduction_band_eV": 0.06, "kind": "shallow donor"}]}, "structure": {"cell": {"a": 4.037, "c": 21.801}, "sites": [["K", "3a", 0, 0, 0], ["Tb", "3b", 0, 0, 0.5], ["S", "6c", 0, 0, 0.2351]], "relaxed_in": "r²SCAN+rVV10", "starting_structure": "a measured one from the Crystallography Open Database"}, "ground_state": {"method": "r²SCAN+rVV10", "program": "our DFT code", "energy_above_hull_meV_per_atom": 0, "magnetic_order_without_4f_moments": "none"}, "notes_on_the_results": {"notes": ["VASP then ran HSE06 on two of the defect's structures and on the perfect cell, with the atoms held. Those are the states that were stable in r²SCAN or might become so, and the hybrid hasn't tested any other charge. The valence-band top is the perfect cell's highest level, moved by r²SCAN's step from its k-point to the true top, and the gap of 3.2 eV is HSE06's by our DFT code. The 4f electrons of Tb are held in the core, so any band edge, level or trapping that they would bring is left out.", "As the Fermi level rises through the gap, the defect's charge goes from +1 to 0. (+1/0) is shallow: no deeper state of its electron was found, and a hydrogen-like model with a calculated band mass of 0.53 free-electron masses binds it by roughly 0.062 eV. No negative state was found to be stable in the gap.", "Counting from the valence-band top, the study from r²SCAN+rVV10's energies, in the same gap, has (+1/0) shallow, about 0.062 eV from the conduction-band bottom by a hydrogen-like model.", "At a charge of +1, it has 3 Tb at 2.47 to 2.52 Å, where S had 3 Tb at 2.77 Å and 3 K at 3.17 Å (of which 3 K are now 3.69 Å away), and lies 0.6 Å off the site.", "In HSE06 some of the charge is in a band at a charge of 0, so that state is left out.", "At a charge of −1 the extra electrons spread widely from each of the search's usual starting structures that settled in PBEsol, whose conduction band lies too low. So four distorted starting structures were relaxed again at a k-point where that band lies 0.37 eV higher. None gave a settled structure with those electrons localised in the gap. A DX centre isn't ruled out.", "These further numbers aren't settled. A state at a charge of 0 isn't counted, since some of the charge is in a band. If it is counted, then by HSE06's own states, at +1 and 0, (+1/0) lies 0.08 eV below the conduction-band bottom. The energy of so spread an electron depends on the cell. At its one k-point, the perfect crystal's lowest empty level lies 0.17 eV above the conduction-band bottom, and the electron gains up to 0.11 eV by exchange with itself.", "A shallow level's depth isn't the hybrid's own, since the model takes its mass and permittivity from the study in r²SCAN. HSE06 often makes so wide a gap too narrow, by a few tenths of an eV or, in the widest, by over 2 eV, so levels may lie further from one edge or both than is given, and one just inside the true gap may be missed."], "on_the_method": {"known_error": "Twenty donors' levels were 0.13 eV from measured ones on average, but the eight deeper than 0.1 eV were 0.3 off and the worst 1.2."}}, "run_times": {"this_property": ["Our DFT code, r²SCAN single point, 2 runs (4 atoms): 6 s (108 k-points) and 8 s (400 k-points) on 4 vCPUs (AMD EPYC).", "Our DFT code, r²SCAN single point with band energies, 3 runs (4 atoms): from 5 s (108 k-points, bands at 8 k-points) to 7 s (196 k-points, bands at 4 k-points) on 4 vCPUs (AMD EPYC), summing to 19 s.", "Our DFT code, HSE06 single point (4 atoms, 108 k-points): 12 s on 16 vCPUs (AMD EPYC).", "Our DFT code, r²SCAN DFPT Γ-point phonons, permittivity and Born charges with their ground state (4 atoms, 108 k-points, 256-point k-mesh for the field's response in a reduced basis, 400-point k-mesh for the sum of the electric susceptibility): 2.7 min on 4 vCPUs (AMD EPYC).", "pydefect, finite-size charge corrections, 10 runs: 2 to 4 s each on 4 vCPUs, summing to 28 s.", "Its runs, timed or not, include those on the perfect crystal, and the semilocal search for the defect's structures."]}}